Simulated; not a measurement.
{"formula": "Hg2In3TiCl6", "space_group": "C2/m", "property": "relaxed structure and formation energy", "method": {"name": "r²SCAN+U+rVV10 (U = 1.4 eV on Ti)", "program": "dft", "known_error": "On oxides and halides with a U in our tests, it missed measured formation enthalpies by 0.03 eV per atom and volumes by 2% on average. Its competing phases and elements may have used any of our builds. Put on one zero, their energies agreed within 0.13 meV per atom in nine of ten, but about one magnetic run in fifty ended in another state."}, "notes": ["The values with spin–orbit coupling rest on a further run, with no atom moved and the spins started along c. All the others leave it out.", "The hull is built from a list of measured and predicted phases of these elements, in the same method. Most of those were relaxed by a learned potential and then loosely by DFT, which in a few left the potential's cell as it was.", "The energies of the metals with a U, and of O₂, F₂ and Cl₂, each have a shift that is fitted to measured formation enthalpies.", "A label such as In1 counts that element's sites, in the structure's order.", "Our list of phases has no other structure of this formula, so none was compared.", "Its two gaps alone don't show whether spin–orbit coupling has inverted the bands.", "r²SCAN+U+rVV10 can choose the wrong magnetic order, or give one to a crystal that really has none.", "A U can give moments to a compound with one d electron that really has none, as it does the metal SrVO₃, and VO₂, whose ions really pair."], "caution": "Some of these results are doubtful; see the notes after them.", "values": {"formation_energy_eV_per_atom": -1.038, "energy_above_hull_meV_per_atom": 75, "band_gap_eV": 0.0, "states_at_fermi_level_per_eV_per_atom": 0.005, "unenhanced_sommerfeld_coefficient_mJ_per_K2_per_mol_of_atoms": 0.012, "density_g_per_cm3": 4.82, "volume_Å3_per_atom": 28.86, "magnetic_order": "ferromagnetic", "kind_of_order_is_decided_in_this_method": false, "net_moment_μB_per_formula_unit": 1.0, "formation_energy_with_spin_orbit_eV_per_atom": -1.037, "band_gap_with_spin_orbit_eV": 0.06, "dimensions_of_bonding": 3, "is_polar": false, "nearest_neighbours_Å": {"Ti–Cl": 2.42, "Hg–In": 2.74}, "neighbours": {"Hg": "3 In (1 at 2.74 and 2 at 2.89 Å)", "In1": "2 Hg at 2.74 Å and 4 Cl at 2.88 Å", "In2": "2 Hg at 2.89 Å and 4 Cl (2 at 2.91 and 2 at 3.06 Å)", "Ti": "6 Cl (2 at 2.42 and 4 at 2.47 Å) [TiCl₆ octahedron]", "Cl1": "1 Ti at 2.42 Å and 2 In at 3.06 Å", "Cl2": "1 Ti at 2.47 Å and 2 In at 2.88 and 2.91 Å"}, "shortest_distances_of_other_pairs_Å": {"In–In": 3.75}, "lowest_mixture_of_other_formulas": [{"formula": "In7Cl9", "space_group": "Pa-3", "share_of_atoms": 0.444, "formation_energy_eV_per_atom": -1.074, "structure_is_from": "the Materials Project"}, {"formula": "TiCl3", "space_group": "P-1", "share_of_atoms": 0.333, "formation_energy_eV_per_atom": -1.898, "structure_is_from": "the Materials Project"}, {"formula": "Hg15In", "space_group": "P4/mmm", "share_of_atoms": 0.127, "formation_energy_eV_per_atom": -0.006, "structure_is_by_analogy": true}, {"formula": "HgIn", "space_group": "R-3m", "share_of_atoms": 0.095, "formation_energy_eV_per_atom": -0.027, "structure_is_from": "the Materials Project"}], "energy_above_that_mixture_meV_per_atom": 75}, "structure": {"cell": {"a": 14.913, "b": 7.499, "c": 6.197, "beta": 91.73}, "sites": [["Hg", "4i", 0.1501, 0, 0.755], ["In", "2a", 0, 0, 0], ["In", "4f", 0.25, 0.25, 0.5], ["Ti", "2d", 0, 0.5, 0.5], ["Cl", "4i", 0.3719, 0, 0.2504], ["Cl", "8j", 0.0742, 0.269, 0.2854]], "relaxed_in": "r²SCAN+U+rVV10 (U = 1.4 eV on Ti)", "before_relaxation": {"source": "a calculated one from the Alexandria database", "space_group": "C2/m", "cell": {"a": 15.207, "b": 7.569, "c": 6.872, "beta": 95.27}, "sites": [["Hg", "4i", 0.1621, 0, 0.7886], ["In", "2a", 0, 0, 0], ["In", "4f", 0.25, 0.25, 0.5], ["Ti", "2d", 0, 0.5, 0.5], ["Cl", "4i", 0.3668, 0, 0.2755], ["Cl", "8j", 0.0651, 0.2742, 0.308]]}}, "notes_on_the_results": {"notes": ["DFT reaches this structure both by itself and after a learned potential has taken the relaxation's first steps. No distortion of lower symmetry was looked for, except any that an order of spins or orbitals brings, so the crystal may be unstable against one.", "The states at the Fermi level are averaged over about 0.1 eV. The mesh of k-points doesn't resolve so few, so they and the Sommerfeld coefficient are only rough.", "Another state ties with parallel spins, which are shown by convention.", "Through its 4 Cl, In1 shares corners with 4 In (In–Cl–In 125°) and 4 Ti. Through its 4 Cl, In2 shares edges with 2 Ti, and corners with 4 In (In–Cl–In 75 to 125°). Through its 6 Cl, Ti shares edges with 4 In, and corners with 4 In. That count leaves out Hg.", "The formation energy is relative to solid Hg, fcc In, Ti's fitted energy and Cl₂'s fitted energy.", "The magnetic order is undecided, since the lowest states are too close to rank with confidence.", "Occupations of the d shells' natural orbitals, out of 1 for each spin, with U = 1.4 eV on Ti: Ti, majority 0.99, 0.27, 0.21, 0.13, 0.12 and minority 0.22, 0.20, 0.10, 0.09, 0.06.", "The electrons with a U may settle in several states, and this is the lowest that a search found in this cell.", "It has no gap, as the valence and conduction bands overlap, by at least 0.06 eV.", "The crystal comes out as a metal with its U, which suits insulators: a U favours moments, and an order of charges or orbitals that would open a gap can be missed."]}, "run_times": {"relaxation_and_ground_state": ["The learned potential PET-MAD, first guess at the structure, which DFT may not use (12 atoms): 17 s on 4 vCPUs (Intel Xeon).", "r²SCAN+U+rVV10 single point, 6 runs (12 atoms, spin-polarised): from 20 s (18 k-points, light settings) to 47 s (30 k-points) on 4 vCPUs (Intel Xeon), summing to 3.1 min.", "r²SCAN+U+rVV10 single point, 22 runs: from 7 s (12 atoms, 96 k-points, spin-polarised, light settings) to 63 s (12 atoms, 128 k-points, spin-polarised) on 16 vCPUs, summing to 11 min.", "r²SCAN+U+rVV10 search for the lowest filling of the orbitals, 3 runs (12 atoms, 9 k-points, spin-polarised, light settings): 59 s to 2.2 min each on 4 vCPUs (Intel Xeon), summing to 5.3 min.", "r²SCAN+U+rVV10 relaxation, 3 runs (12 atoms, spin-polarised): from 9 s (30 k-points, 2 steps) to 30 s (30 k-points, 7 steps) on 16 vCPUs, summing to 58 s.", "r²SCAN+U+rVV10 single point with band energies, 3 runs (12 atoms, 256 k-points, spin-polarised): from 36 s (bands at 56 k-points) to 87 s (bands at 184 k-points) on 16 vCPUs (Intel Xeon), summing to 2.8 min.", "r²SCAN+U+rVV10 single point with density of states (12 atoms, 60 k-points, 480-point k-mesh for the density of states, spin-polarised): 14 s on 16 vCPUs (AMD EPYC).", "r²SCAN+U+rVV10+SOC single point with density of states (12 atoms, 60 k-points, 480-point k-mesh for the density of states): 2.0 min on 16 vCPUs (Intel Xeon).", "r²SCAN+U+rVV10+SOC single point with band energies, 2 runs (12 atoms, 60 k-points): 55 s (bands at 11 k-points) and 5.3 min (with a search for the band edges over many further k-points) on 16 vCPUs (Intel Xeon).", "Together these used 6.7 vCPU-hours."]}}